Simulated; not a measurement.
{"material": "amorphous SiO₂/largely crystalline HfO₂ with an oxide layer of 75% Ge and 25% Ce", "family": "dipole layers between amorphous silica and largely crystalline hafnia", "design": {"dopant": "Ge", "codopant": "Ce", "share": 25}, "added_cations_1e14_per_cm2": {"Ce": 1.81, "Ge": 5.44}, "method": "Learned potentials made this structure. NEP89 quenched the two films, and PET-MAD relaxed them, and then, with every mass set to 25 u, melted the middle of the stack at 5000 K, held it at 3200 K for 4.5 ps, cooled it to 1400 K in 9 ps and then to 100 K, and relaxed it. r²SCAN at 500 eV (PAW, Γ point, dipole correction) then relaxed it for up to 12 steps, towards 0.12 eV/Å. Atoms tagged 0 stayed where the potentials put them, and those tagged 2 moved as one body. The undoped stacks' and crystalline oxides' values were calculated beforehand in the DFT code, with the same PAW files. A threshold shift is the vacuum step of a blank, which is the same stack with a layer of HfO₂, less this stack's.", "check_against_measurements": "This method missed its check: for six elements, differences between mean shifts were 0.32 V off, where 0.25 was allowed and predicting no change gives 0.44. That supports a large change's direction, and not its size. The other quantities are unchecked. No measured shift was compared for Ce. No measured shift was compared for Ge.", "limits": "There is no silicon channel, gate metal or fixed charge, and the layer was put at the interface by hand. The potentials have no explicit long-range electrostatics. PET-MAD's energies favour large dipoles more than r²SCAN's do, so it probably exaggerates differences between layers. The slab's free faces can set its gap. The melt's height is fixed by an assumed volume for each oxide, which the added thickness mostly repeats.", "note": "This is one small glass. Its step scatters from glass to glass by 0.6 to 1.2 V, depending on the layer, so only the mean of many is a prediction. A state's shares are as the DFT code divides it among the atoms, and another division would give other shares.", "zero_of_the_shifts": "The blank only adds HfO₂ to HfO₂, which should shift nothing, yet its vacuum step lies 0.26 ± 0.05 V from that of the stack with no layer, for an unknown cause. So the zero of these shifts is unsure by about that much, and those from the blank were mostly more negative than the measured ones.", "threshold_shift_of_all_cells_V": {"mean": -0.281, "standard_error": 0.07, "cells": 121, "mean_from_the_stack_with_no_layer": -0.006}, "r2SCAN": {"vacuum_step_hafnia_less_silica_eV": -0.246, "slab_gap_eV": 0.528, "highest_filled_state_shares": {"O": 0.95, "Si": 0.0, "Hf": 0.05, "Ge": 0.0, "Ce": 0.0}, "lowest_empty_state_shares": {"O": 0.03, "Si": 0.0, "Hf": 0.0, "Ge": 0.0, "Ce": 0.97}, "threshold_shift_V": -0.705, "largest_force_left_eV_per_angstrom": 0.056, "dopants": {"Ce": {"effective_coordination_number": 4.8, "oxygen_bond_angstrom": 2.234, "share_of_its_oxygens_on_Si": 0.6, "share_of_its_oxygens_on_Hf": 0.1}, "Ge": {"effective_coordination_number": 4.32, "oxygen_bond_angstrom": 1.794, "share_of_its_oxygens_on_Si": 0.21, "share_of_its_oxygens_on_Hf": 0.62}}, "Si_O_Si_bridges": 42, "oxygens_on_one_Si": 12, "O_O_bonds": 0}, "structure_from_the_learned_potentials": {"cell_angstrom": [10.5, 10.5, 29.0], "elements": "O O O O Si O O Si O O O Si O O Si O O Si O O O O O O O O O O Si O Si O Si O O Si O Si O O O O Si O Si O O Si O O Si Si Si O O Si O O O O O Si Si O Si Si O Si Si Si O O O O O O O O O O Hf Hf Hf Hf Hf O Hf O O Hf Hf O O O O O O O O Hf O O O Hf Hf O Hf O O Hf Hf O Hf O O Hf O O O O O O Hf O O Hf Hf Hf O O Hf Hf Hf O Hf O O O O O O O O O Ge O Ge O Ce Ge O O O O Ce O O O O Ge Ge O O O O Ge O O", "tags": "010000101011000010001100101101100111011101101010101010001111111000110110212121212221211122121222221122121221111222212111122112112111222211111221111111111111111111111111", "positions_angstrom": [[1.927, 1.31, 7.573], [8.266, 8.845, 11.965], [3.949, 4.829, 5.802], [0.362, 1.265, 5.452], [1.901, 1.433, 5.94], [4.692, 8.739, 5.318], [7.436, 6.319, 12.211], [2.369, 4.428, 5.932], [1.89, 0.739, 12.499], [0.579, 6.617, 7.375], [2.332, 5.967, 13.371], [6.098, 5.495, 11.775], [9.398, 4.539, 7.153], [5.057, 4.369, 8.002], [8.849, 8.543, 5.997], [2.846, 0.21, 5.425], [1.054, 9.006, 11.884], [0.757, 1.27, 8.689], [10.086, 7.746, 5.276], [2.122, 8.178, 5.796], [9.809, 0.501, 11.704], [2.536, 4.042, 16.417], [7.41, 8.107, 5.364], [7.438, 3.297, 8.378], [5.446, 2.428, 9.812], [5.612, 6.641, 6.611], [4.615, 7.958, 9.487], [2.315, 7.074, 10.696], [5.364, 5.053, 6.571], [2.512, 4.171, 10.889], [6.406, 3.933, 14.447], [6.166, 9.104, 7.436], [8.04, 3.655, 6.901], [0.649, 2.617, 9.58], [0.245, 5.101, 9.502], [9.149, 8.328, 9.107], [9.86, 1.13, 7.885], [0.86, 0.102, 11.45], [4.716, 7.967, 17.807], [3.028, 9.481, 16.446], [2.357, 2.89, 5.378], [8.701, 9.799, 9.595], [8.523, 7.282, 11.529], [6.804, 4.389, 6.09], [0.934, 3.94, 10.429], [1.598, 4.3, 7.387], [5.043, 1.085, 12.026], [5.981, 8.136, 6.128], [7.31, 0.838, 11.049], [1.528, 5.65, 5.177], [5.774, 1.055, 10.568], [9.491, 1.085, 6.297], [6.068, 3.747, 9.142], [8.904, 10.156, 5.846], [3.611, 9.394, 7.624], [0.962, 7.053, 5.858], [5.725, 4.549, 13.063], [0.198, 8.123, 9.54], [8.275, 7.222, 9.915], [1.153, 0.193, 9.844], [6.398, 4.737, 10.378], [8.492, 10.246, 11.144], [3.886, 7.562, 10.892], [8.875, 8.168, 7.571], [4.966, 9.235, 8.514], [0.256, 5.11, 7.891], [4.775, 6.392, 11.567], [3.838, 8.061, 16.412], [3.306, 9.262, 6.024], [0.827, 7.666, 10.958], [5.29, 10.419, 9.547], [8.444, 2.309, 6.077], [2.558, 6.62, 23.761], [2.504, 0.378, 20.165], [2.554, 1.371, 23.764], [4.181, 0.103, 18.33], [6.056, 9.06, 23.82], [0.731, 3.141, 18.161], [4.303, 1.41, 21.81], [5.802, 2.396, 14.614], [9.556, 5.249, 22.29], [4.306, 2.664, 23.394], [0.807, 7.912, 23.391], [0.837, 6.842, 19.726], [7.805, 7.913, 23.391], [6.007, 10.214, 16.526], [2.292, 9.588, 18.512], [9.527, 0.24, 20.13], [7.805, 1.413, 21.809], [0.806, 2.662, 23.392], [9.521, 4.345, 18.525], [2.556, 9.061, 23.823], [0.285, 3.163, 14.618], [0.808, 4.134, 22.003], [0.802, 1.412, 21.808], [2.556, 3.812, 23.821], [9.555, 6.617, 23.762], [7.803, 6.663, 21.807], [9.536, 2.772, 19.967], [7.951, 0.216, 15.932], [6.054, 6.62, 23.761], [9.556, 3.808, 23.815], [7.778, 3.176, 18.227], [2.558, 10.499, 22.295], [0.782, 1.739, 19.67], [6.056, 1.371, 23.764], [6.056, 5.249, 22.291], [6.008, 2.783, 19.978], [9.848, 5.421, 20.199], [6.046, 4.209, 18.513], [4.34, 1.649, 19.692], [7.806, 9.386, 22.004], [6.056, 10.5, 22.294], [9.556, 9.057, 23.815], [6.056, 3.811, 23.818], [7.835, 1.698, 19.694], [4.304, 6.661, 21.805], [9.39, 7.903, 19.944], [7.829, 0.36, 18.147], [4.903, 2.445, 17.675], [6.104, 7.879, 19.97], [4.306, 4.134, 22.004], [4.306, 7.911, 23.392], [0.746, 0.348, 18.229], [2.807, 6.804, 16.471], [7.806, 2.664, 23.392], [9.536, 9.442, 18.419], [6.145, 9.443, 18.511], [4.306, 9.384, 22.005], [2.538, 5.541, 20.208], [4.374, 0.941, 16.453], [4.255, 6.664, 19.665], [9.558, 10.499, 22.292], [0.81, 9.385, 22.005], [2.556, 5.249, 22.291], [7.805, 4.136, 22.003], [6.074, 0.226, 20.116], [9.386, 4.746, 16.537], [5.719, 5.314, 20.178], [8.739, 1.956, 15.958], [0.726, 8.314, 18.266], [9.556, 1.367, 23.764], [0.805, 6.66, 21.807], [2.711, 8.069, 19.773], [1.988, 4.447, 12.599], [10.111, 6.895, 11.763], [1.858, 2.876, 15.264], [0.357, 4.013, 11.97], [2.912, 9.628, 13.589], [7.766, 7.141, 19.714], [2.742, 2.889, 19.438], [4.438, 7.825, 14.921], [7.765, 8.314, 18.201], [4.541, 0.208, 14.429], [3.731, 5.576, 15.053], [7.368, 0.194, 13.939], [3.868, 8.799, 11.943], [7.705, 5.659, 18.723], [4.054, 5.088, 18.221], [2.295, 4.292, 18.285], [5.882, 0.949, 13.563], [5.765, 4.737, 15.693], [9.369, 9.546, 16.385], [2.812, 3.452, 13.835], [7.997, 3.941, 14.205], [9.234, 3.504, 15.393], [1.004, 5.549, 18.204], [2.496, 1.354, 15.708]]}, "structure_after_r2SCAN": {"cell_angstrom": [10.5, 10.5, 29.0], "elements": "O O O O Si O O Si O O O Si O O Si O O Si O O O O O O O O O O Si O Si O Si O O Si O Si O O O O Si O Si O O Si O O Si Si Si O O Si O O O O O Si Si O Si Si O Si Si Si O O O O O O O O O O Hf Hf Hf Hf Hf O Hf O O Hf Hf O O O O O O O O Hf O O O Hf Hf O Hf O O Hf Hf O Hf O O Hf O O O O O O Hf O O Hf Hf Hf O O Hf Hf Hf O Hf O O O O O O O O O Ge O Ge O Ce Ge O O O O Ce O O O O Ge Ge O O O O Ge O O", "tags": "010000101011000010001100101101100111011101101010101010001111111000110110212121212221211122121222221122121221111222212111122112112111222211111221111111111111111111111111", "positions_angstrom": [[1.927, 1.31, 7.573], [8.168, 8.833, 11.945], [3.949, 4.829, 5.802], [0.362, 1.265, 5.452], [1.901, 1.433, 5.94], [4.692, 8.739, 5.318], [7.312, 6.312, 12.208], [2.369, 4.428, 5.932], [1.78, 0.649, 12.55], [0.579, 6.617, 7.375], [2.22, 5.986, 13.355], [5.973, 5.479, 11.783], [9.398, 4.539, 7.153], [5.057, 4.369, 8.002], [8.849, 8.543, 5.997], [2.846, 0.21, 5.425], [0.937, 8.964, 11.863], [0.757, 1.27, 8.689], [10.086, 7.746, 5.276], [2.122, 8.178, 5.796], [9.723, 0.478, 11.683], [2.203, 4.07, 16.356], [7.41, 8.107, 5.364], [7.438, 3.297, 8.378], [5.394, 2.394, 9.674], [5.612, 6.641, 6.611], [4.577, 7.952, 9.468], [2.229, 7.074, 10.648], [5.364, 5.053, 6.571], [2.457, 4.178, 10.9], [6.17, 3.909, 14.441], [6.166, 9.104, 7.436], [8.04, 3.655, 6.901], [0.632, 2.63, 9.546], [0.225, 5.117, 9.495], [9.055, 8.329, 9.116], [9.86, 1.13, 7.885], [0.772, 0.07, 11.45], [4.419, 8.0, 17.631], [2.699, 9.491, 16.25], [2.357, 2.89, 5.378], [8.589, 9.797, 9.586], [8.412, 7.262, 11.522], [6.804, 4.389, 6.09], [0.894, 3.94, 10.413], [1.598, 4.3, 7.387], [4.898, 1.233, 11.913], [5.981, 8.136, 6.128], [7.228, 0.856, 11.041], [1.528, 5.65, 5.177], [5.711, 1.084, 10.522], [9.491, 1.085, 6.297], [6.058, 3.737, 9.131], [8.904, 10.156, 5.846], [3.611, 9.394, 7.624], [0.962, 7.053, 5.858], [5.511, 4.589, 13.084], [0.103, 8.123, 9.533], [8.172, 7.214, 9.901], [1.116, 0.196, 9.858], [6.329, 4.668, 10.426], [8.387, 10.244, 11.138], [3.802, 7.564, 10.851], [8.875, 8.168, 7.571], [4.966, 9.235, 8.514], [0.256, 5.11, 7.891], [4.676, 6.382, 11.506], [3.526, 8.097, 16.279], [3.306, 9.262, 6.024], [0.727, 7.626, 10.93], [5.264, 10.397, 9.554], [8.444, 2.309, 6.077], [2.202, 6.656, 23.568], [2.152, 0.409, 19.972], [2.198, 1.407, 23.571], [3.847, 0.148, 18.138], [5.7, 9.096, 23.627], [0.401, 3.222, 18.058], [3.947, 1.446, 21.617], [5.497, 2.389, 14.598], [9.201, 5.285, 22.097], [3.951, 2.699, 23.201], [0.452, 7.948, 23.198], [0.47, 6.909, 19.537], [7.449, 7.949, 23.198], [5.696, 10.246, 16.342], [1.947, 9.65, 18.334], [9.183, 0.291, 19.939], [7.45, 1.449, 21.616], [0.451, 2.698, 23.199], [9.166, 4.385, 18.362], [2.201, 9.096, 23.63], [0.055, 3.232, 14.48], [0.452, 4.17, 21.81], [0.446, 1.447, 21.615], [2.201, 3.848, 23.628], [9.199, 6.653, 23.569], [7.448, 6.698, 21.614], [9.171, 2.82, 19.796], [7.678, 0.246, 15.803], [5.699, 6.655, 23.568], [9.201, 3.844, 23.622], [7.441, 3.206, 18.016], [2.203, 10.535, 22.102], [0.422, 1.772, 19.497], [5.7, 1.406, 23.571], [5.7, 5.285, 22.098], [5.671, 2.834, 19.787], [9.496, 5.482, 20.009], [5.73, 4.255, 18.299], [4.013, 1.691, 19.523], [7.45, 9.422, 21.811], [5.7, 10.535, 22.101], [9.201, 9.093, 23.622], [5.701, 3.847, 23.625], [7.484, 1.75, 19.514], [3.948, 6.696, 21.612], [9.048, 7.956, 19.778], [7.493, 0.4, 17.96], [4.592, 2.502, 17.499], [5.754, 7.933, 19.808], [3.95, 4.169, 21.811], [3.95, 7.947, 23.199], [0.405, 0.404, 18.037], [2.465, 6.873, 16.336], [7.451, 2.699, 23.199], [9.194, 9.472, 18.257], [5.823, 9.497, 18.332], [3.95, 9.42, 21.812], [2.194, 5.526, 19.962], [4.1, 1.014, 16.292], [3.947, 6.729, 19.484], [9.202, 10.534, 22.099], [0.454, 9.421, 21.812], [2.201, 5.284, 22.098], [7.45, 4.171, 21.81], [5.733, 0.273, 19.924], [9.078, 4.782, 16.37], [5.366, 5.361, 19.976], [8.631, 1.912, 15.848], [0.384, 8.378, 18.094], [9.201, 1.402, 23.571], [0.45, 6.696, 21.614], [2.376, 8.097, 19.564], [1.882, 4.466, 12.59], [10.004, 6.866, 11.737], [1.569, 2.884, 15.21], [0.271, 4.026, 11.926], [2.683, 9.429, 13.598], [7.419, 7.177, 19.568], [2.432, 2.928, 19.289], [4.145, 7.846, 14.799], [7.421, 8.351, 18.046], [4.203, 0.234, 14.257], [3.486, 5.506, 15.15], [7.083, 0.228, 13.81], [3.75, 8.796, 11.908], [7.363, 5.713, 18.546], [3.738, 5.191, 17.98], [1.958, 4.402, 18.254], [5.592, 0.978, 13.481], [5.596, 4.698, 15.733], [9.04, 9.526, 16.216], [2.633, 3.451, 13.844], [7.733, 3.83, 14.104], [9.004, 3.489, 15.282], [0.656, 5.642, 18.014], [2.184, 1.368, 15.672]]}, "run_times": ["melt and quench of 2 cells with the learned potential PET-MAD, 64 runs (168 atoms): 2,099 to 6,248 s each on 4 vCPUs (AMD EPYC, Intel Xeon).", "r²SCAN relaxation, 127 runs (168 atoms): 336 to 10,335 s each on 16 vCPUs (AMD EPYC, Intel Xeon).", "HSE06 single point, 4 runs (168 atoms): 605 to 1,280 s each on 16 vCPUs (AMD EPYC, Intel Xeon)."]}